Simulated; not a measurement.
{"formula": "NpSb", "space_group": "Fm-3m", "property": "Mössbauer parameters", "of": {"nucleus": "237Np"}, "method": {"name": "r²SCAN+rVV10", "program": "dft", "known_error": "In our tests its isomer shifts missed 6 measured ones by 6 mm/s on average, of a range of 92."}, "notes": ["The parameters are for atoms at rest. They are calculated with harder PAW data than usual. Velocities are for the γ ray of 59.54 keV. The coupling is eQVzz, for the ground level's tabulated quadrupole moment Q of +3886 mb (Stone, IAEA, INDC(NDS)-0833, 2021).", "The isomer shift is against NpAl₂, from the density at the nucleus by a straight line that is fitted to the measured shifts of 6 sites. So few sites, of which only one is in a metal, make the known error itself unsure. The one of Np(VI) was missed by 16 mm/s when it was left out of the fit. We haven't compared this nucleus's calculated couplings with measured ones.", "Spin–orbit coupling is left out, which can move the gradients at and beside Np and Sb. In our tests it moved some heavy elements' by next to nothing, and Bi's in Bi₂Se₃ by over half.", "The gradients are those of the magnetic state, whose order, uneven filling of the orbitals or slight distortion can give a site a gradient or an asymmetry that the structure's symmetry forbids.", "The remaining notes are on the crystal's structure and ground state.", "A partly filled 5f shell has several states in r²SCAN, and a calculation can end in one that is up to 0.1 eV per atom above the lowest, with another gap and another ranking of the magnetic orders. In our tests, r²SCAN's volumes for metals with moments on uranium, plutonium or americium ran from 6% too small to 15% too large.", "The ground state's moments on neptunium are the spins alone, without the orbital moments that spin–orbit coupling brings. The real moments on neptunium, and their order, may be quite different, and in many such metals they vanish.", "DFT can miss strong correlation in the 5f bands of neptunium, so the real states at the Fermi level may be quite different.", "r²SCAN+rVV10 can give a metal moments that are too large, or that the real one lacks, and can choose the wrong order."], "caution": "The crystal's structure or ground state is in some doubt; see the notes after the results.", "values": {"sites": {"Np": {"isomer_shift_mm_per_s": 20, "quadrupole_coupling_mm_per_s": null}}}, "structure": {"cell": {"a": 6.311}, "sites": [["Np", "4a", 0, 0, 0], ["Sb", "4b", 0.5, 0.5, 0.5]], "relaxed_in": "r²SCAN+rVV10", "starting_structure": "a measured one from the Crystallography Open Database"}, "ground_state": {"method": "r²SCAN+rVV10", "program": "dft", "energy_above_hull_meV_per_atom": 0, "magnetic_order": "ferromagnetic", "kind_of_order_is_decided_in_this_method": false}, "notes_on_the_results": {"notes": ["At Np the calculation gives a quadrupole coupling eQVzz of −1.73 mm/s, from Vzz = −0.89 along ⟨100⟩ (towards a neighbouring Sb) and η = 0, with Vzz in 10²¹ V/m².", "No quadrupole coupling is given as a value, since the f shell may be partly filled, and this calculation can't be relied on for which of its orbitals are filled.", "No hyperfine field is given, since at Np it usually comes mostly from the 5f electrons' orbital moment, which needs spin–orbit coupling.", "The structure's symmetry would allow no gradient at Np, but the calculated crystal lies slightly off that symmetry, by too little to be shown.", "The remaining notes are on the crystal's structure and ground state.", "The magnetic order is undecided, since an order that lay near or below parallel spins in rougher runs has no final run on this structure.", "A distortion to a lower symmetry strains the crystal by up to 0.4%, which is averaged out in the structure that is given."]}, "run_times": {"this_property": ["r²SCAN+rVV10 single point with electric field gradients, 2 runs (8 atoms, spin-polarised, 800 eV cutoff): 3.0 min (800 k-points) and 3.3 min (1,600 k-points) on 16 vCPUs (AMD EPYC)."]}}